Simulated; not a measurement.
{"formula": "C9H12Cl2NO4P", "space_group": "P-1", "property": "relaxed structure and formation energy", "method": {"name": "r²SCAN+rVV10", "program": "dft", "known_error": "On molecular and organic crystals with hydrogen in our tests, none with a Hubbard U, it put 14 formation energies 0.1 eV per atom below their measured enthalpies, and made volumes 5% too small, on average. Its competing phases and elements may have used any of our builds. Put on one zero, their energies agreed within 0.13 meV per atom in nine of ten, but about one magnetic run in fifty ended in another state."}, "notes": ["The hull is built from a list of measured and predicted phases of these elements, in the same method. Most of those were relaxed by a learned potential and then loosely by DFT, which in a few left the potential's cell as it was.", "The formation energy leaves out zero-point energy, which matters with so much hydrogen.", "The cohesive energy is relative to free atoms, and not to free molecules.", "An organic compound can lie far above the hull and still keep, since its bonds change only over high barriers.", "The groups are judged by their atoms' distances, and leave out bonds to metals.", "A label such as C1 counts that element's sites, in the structure's order.", "The formation energy is relative to graphite, H₂ molecules, black P (measured enthalpies usually start from red P or else from white P, which lies higher), O₂ molecules, N₂ molecules and Cl₂ molecules.", "Our list of phases has no other structure of this formula, so none was compared.", "In a crystal of molecules, the gap in r²SCAN+rVV10 was typically 35 to 45% narrower than by G₀W₀ in our tests."], "values": {"formation_energy_eV_per_atom": -0.501, "energy_above_hull_meV_per_atom": 189, "cohesive_energy_eV_per_atom": 4.63, "band_gap_eV": 2.71, "gap_is_direct": false, "least_direct_gap_eV": 2.74, "density_g_per_cm3": 1.67, "volume_Å3_per_atom": 10.31, "magnetic_order": "none", "covalent_groups_of_non_metals_per_formula_unit": {"C9H12NO2": 1, "PCl2O2": 1}, "dimensions_of_bonding": 0, "is_polar": false, "nearest_neighbours_Å": {"H–O": 1.0, "C–H": 1.08, "C–N": 1.31, "C–O": 1.33, "C–C": 1.37, "P–O": 1.48, "P–Cl": 2.04}, "neighbours": {"C1, C2 and C8": "1 H at 1.08 Å and 2 C at 1.37 to 1.42 Å (C–C–C 120 to 122°)", "C3 and C7": "3 H at 1.09 Å and 1 N at 1.46 Å", "C4 and C9": "1 O at 1.33 to 1.34 Å and 2 C at 1.39 to 1.43 Å", "C5": "3 C (2 at 1.42 and 1 at 1.43 Å)", "C6": "1 H at 1.08 Å, 1 N at 1.31 Å and 1 C at 1.42 Å (N–C–C 131°)", "H1, H3, H4, H5, H6, H7, H8, H9, H10 and H11": "1 C at 1.08 to 1.09 Å", "H2 and H12": "1 O at 1.00 Å, facing 1 O at 1.59 to 1.60 Å (O–H···O 171 to 172°)", "P": "2 O at 1.48 Å (120° apart) and 2 Cl at 2.04 and 2.05 Å", "O1 and O3": "1 H at 1.00 Å and 1 C at 1.33 to 1.34 Å", "O2 and O4": "1 P at 1.48 Å", "N": "3 C (1 at 1.31 and 2 at 1.46 Å)", "Cl1 and Cl2": "1 P at 2.04 to 2.05 Å"}, "lowest_mixture_of_other_formulas": [{"formula": "C", "share_of_atoms": 0.276}, {"formula": "H3PO4", "space_group": "P2_1/c", "share_of_atoms": 0.221, "formation_energy_eV_per_atom": -1.641, "structure_is_from": "the Materials Project"}, {"formula": "NH4Cl", "space_group": "P-43m", "share_of_atoms": 0.207, "formation_energy_eV_per_atom": -0.706, "structure_is_from": "the Materials Project"}, {"formula": "(H3O)Cl", "space_group": "R3m", "share_of_atoms": 0.138, "formation_energy_eV_per_atom": -0.969, "structure_is_from": "the Materials Project"}, {"formula": "C4H12PCl", "space_group": "P6_3mc", "share_of_atoms": 0.124, "formation_energy_eV_per_atom": -0.318, "structure_is_by_analogy": true}, {"formula": "CH4", "space_group": "I-43m", "share_of_atoms": 0.035, "formation_energy_eV_per_atom": -0.258, "structure_is_from": "the Materials Project"}], "energy_above_that_mixture_meV_per_atom": 189}, "structure": {"cell": {"a": 7.716, "b": 7.825, "c": 11.054, "alpha": 97.23, "beta": 110.54, "gamma": 101.56}, "sites": [["C", "2i", -0.0086, 0.2307, 0.4868], ["C", "2i", 0.0296, 0.7738, 0.3953], ["C", "2i", 0.0691, 0.8685, 0.8079], ["C", "2i", 0.1003, 0.3523, 0.72], ["C", "2i", 0.1403, 0.3594, 0.4765], ["C", "2i", 0.1744, 0.3836, 0.3611], ["C", "2i", 0.1541, 0.3507, 0.1377], ["C", "2i", 0.2483, 0.4814, 0.7139], ["C", "2i", 0.2683, 0.4874, 0.5946], ["H", "2i", 0.0348, 0.9662, 0.7476], ["H", "2i", 0.0254, 0.7383, 0.1679], ["H", "2i", 0.1137, 0.8648, 0.5997], ["H", "2i", 0.0939, 0.9253, 0.9092], ["H", "2i", 0.0336, 0.3777, 0.062], ["H", "2i", 0.1485, 0.8703, 0.3913], ["H", "2i", 0.198, 0.8341, 0.8047], ["H", "2i", 0.1995, 0.2447, 0.0929], ["H", "2i", 0.2901, 0.4986, 0.3759], ["H", "2i", 0.2725, 0.4708, 0.1814], ["H", "2i", 0.347, 0.5776, 0.8029], ["H", "2i", 0.4532, 0.7148, 0.6638], ["P", "2i", 0.4022, 0.9332, 0.1979], ["O", "2i", 0.0864, 0.3557, 0.8368], ["O", "2i", 0.1898, 0.881, 0.1498], ["O", "2i", 0.4079, 0.6121, 0.5869], ["O", "2i", 0.4926, 0.8775, 0.7797], ["N", "2i", 0.0917, 0.2911, 0.2394], ["Cl", "2i", 0.4895, 0.1557, 0.6315], ["Cl", "2i", 0.4852, 0.7838, 0.0743]], "relaxed_in": "r²SCAN+rVV10", "before_relaxation": {"source": "a measured one from the Crystallography Open Database", "space_group": "P-1", "cell": {"a": 7.922, "b": 8.163, "c": 11.035, "alpha": 100.02, "beta": 107.03, "gamma": 103.02}, "sites": [["C", "2i", 0.0007, 0.2277, 0.4833], ["C", "2i", 0.0312, 0.7722, 0.4014], ["C", "2i", 0.0515, 0.8646, 0.8156], ["C", "2i", 0.081, 0.3604, 0.7115], ["C", "2i", 0.1439, 0.3574, 0.4733], ["C", "2i", 0.1889, 0.3763, 0.3591], ["C", "2i", 0.1927, 0.3377, 0.14], ["C", "2i", 0.2242, 0.4901, 0.7066], ["C", "2i", 0.2555, 0.4906, 0.5901], ["H", "2i", 0.0293, 0.9545, 0.7729], ["H", "2i", 0.0384, 0.7072, 0.1825], ["H", "2i", 0.0746, 0.8609, 0.5911], ["H", "2i", 0.079, 0.907, 0.9081], ["H", "2i", 0.1023, 0.3655, 0.0739], ["H", "2i", 0.1267, 0.8596, 0.398], ["H", "2i", 0.1541, 0.8315, 0.8009], ["H", "2i", 0.228, 0.2429, 0.1002], ["H", "2i", 0.2913, 0.4701, 0.3749], ["H", "2i", 0.2993, 0.4376, 0.1822], ["H", "2i", 0.2993, 0.5769, 0.7821], ["H", "2i", 0.4177, 0.7039, 0.6408], ["P", "2i", 0.4219, 0.9222, 0.2058], ["O", "2i", 0.0545, 0.3698, 0.8269], ["O", "2i", 0.2207, 0.8724, 0.1633], ["O", "2i", 0.3933, 0.6155, 0.5827], ["O", "2i", 0.4706, 0.8961, 0.7679], ["N", "2i", 0.1137, 0.2872, 0.238], ["Cl", "2i", 0.4827, 0.165, 0.634], ["Cl", "2i", 0.4984, 0.7784, 0.0752]]}}, "measured": ["Measured at an unlisted temperature: a = 7.922 Å, b = 8.163 Å, c = 11.035 Å, α = 100.02°, β = 107.03° and γ = 103.02° (Xu et al., Acta Crystallographica E, 2009; COD 2220753). The relaxed volume is 6.9% smaller. In the measured cell, the relaxed fractional coordinates put the farthest atom 0.56 Å from its measured place."], "notes_on_the_results": {"notes": ["DFT reaches this structure both by itself and after a learned potential has taken the relaxation's first steps. No distortion of lower symmetry was looked for, except any that an order of spins or orbitals brings, so the crystal may be unstable against one.", "Its volume ends 7% smaller than in the measured structure from which it began. The calculation leaves out thermal and zero-point expansion.", "The strongest bonds, judged by their lengths, form separate C₉H₁₂O₂N and PO₂Cl₂ groups, and the shortest contact between those is H–O at 1.59 Å. Between atoms other than H it is O–O at 2.58 Å.", "No moments survive from a start with parallel spins.", "The band gap is indirect, from the zone-boundary point k = (−0.5, 0.5, 0.5) to the zone-boundary point k = (0, 0, 0.5). The least direct gap lies at the zone-boundary point k = (0, 0, 0.5). Here k is in the reciprocal axes of the conventional cell."]}, "run_times": {"relaxation_and_ground_state": ["The learned potential PET-MAD, first guess at the structure, which DFT may not use (58 atoms): 30 s on 4 vCPUs (Intel Xeon).", "r²SCAN+rVV10 single point, 2 runs (58 atoms, 18 k-points, spin-polarised): 13 s each on 16 vCPUs (AMD EPYC).", "r²SCAN+rVV10 relaxation, 5 runs (58 atoms): from 10 s (12 k-points, 2 steps) to 36 s (12 k-points, 14 steps) on 16 vCPUs (AMD EPYC), summing to 1.9 min.", "r²SCAN+rVV10 single point with band energies, 2 runs (58 atoms, 18 k-points): 12 s (bands at 29 k-points) and 19 s (bands at 108 k-points) on 16 vCPUs (AMD EPYC).", "Together these used 47 vCPU-minutes."]}}